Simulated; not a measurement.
{"formula": "Tl3LaNd2Te6", "space_group": "C2/m", "property": "refractive index and optical absorption", "method": {"name": "r²SCAN+rVV10 by independent particles, moved to HSE06's gap, without excitons, local fields, phonons or spin–orbit coupling", "program": "our DFT code", "known_error": "We have no test with 4f electrons held in the core, and in our tests on 54 other crystals with direct gaps over 1.2 eV, it missed the refractive index measured below the gap by 3% on average."}, "notes": ["The onsets share the error of HSE06's gap. In our tests on six semiconductors with 4f electrons in the core, HSE06's gap was narrower than the measured one, mostly an edge of absorption, by 0.35 eV on average and by up to 0.6.", "Coordinates of k are in the reciprocal axes of the conventional cell.", "The remaining notes are on the crystal's structure and ground state.", "Nd is calculated as trivalent, with its 4f electrons held in the core, so their moment and levels are left out. Its PAW file is pslibrary's, regenerated with an added f projector that was set by agreement with VASP.", "Without spin–orbit coupling, a narrow gap in r²SCAN+rVV10 of a compound of Sb, Te, Hg or Tl can be too wide as well as too narrow.", "With spin–orbit coupling a gap in r²SCAN+rVV10 is usually too narrow, so it needn't be nearer the real one than the gap without.", "The ground state's values with spin–orbit coupling are our DFT code's without it, plus the changes that VASP finds in r²SCAN, since our DFT code can't add it with our PAW files that hold 4f electrons in the core."], "caution": "Some of these results are doubtful; see the notes after them.", "structure": {"cell": {"a": 7.904, "b": 13.689, "c": 8.482, "beta": 108.09}, "sites": [["Tl", "2a", 0, 0, 0], ["Tl", "4g", 0, 0.3343, 0], ["La", "2d", 0, 0.5, 0.5], ["Nd", "4h", 0, 0.1668, 0.5], ["Te", "4i", 0.2369, 0, 0.7233], ["Te", "8j", 0.2436, 0.3313, 0.7246]], "relaxed_in": "r²SCAN+rVV10", "starting_structure": "a calculated one from the Alexandria database"}, "values": {"refractive_index_at_long_wavelengths": 2.94, "electronic_permittivity": 8.66, "refractive_index_at_589_nm": 3.41, "birefringence_at_long_wavelengths": 0.012, "birefringence_at_589_nm": 0.002, "abbe_number": null, "onset_of_direct_absorption_at_1_per_μm_eV": 2.31, "onset_above_band_gap_eV": 1.25, "onset_of_direct_absorption_at_10_per_μm_eV": 2.87, "direct_absorption_at_589_nm_per_μm": 0.018, "efficiency_of_an_ideal_solar_cell_0.5_μm_thick_by_direct_absorption_percent": 6.0}, "ground_state": {"method": "r²SCAN+rVV10", "program": "our DFT code", "energy_above_hull_meV_per_atom": 0, "magnetic_order_without_4f_moments": "none"}, "notes_on_the_results": {"notes": ["Every transition is moved up by 0.36 eV, which makes the least direct gap 1.93 eV, as in HSE06. The band gap in HSE06 is 1.07 eV, and without phonons nothing is absorbed between the two.", "The transition across r²SCAN+rVV10's least direct gap, at the zone-boundary point k = (0, 0, 0.5), is forbidden or nearly so: its Kane energy 2|p|²/m is under 0.01 eV. The first transition at that point whose mean Kane energy is 1 eV or more lies 1.06 eV higher.", "Direct absorption that is under 1 per μm, but can still matter in a thick piece, begins at the least direct gap of 1.93 eV.", "The polarisations' onsets lie close together: their spread, from where one reaches 1 per μm to where all do, is 0.05 eV.", "Up to 9 eV, the mean ε₂, smoothed by 0.1 eV, has peaks of 13 at 3.2 eV and 18 at 4.6 eV.", "Light of 589 nm lies above the direct gap, so the index there is the real part of a complex one, which we haven't tested and which can change fast with the wavelength. The mean index rises by 0.5191 from 656 to 486 nm, for an Abbe number of 4.6, which doesn't count, since the crystal absorbs at or near those wavelengths.", "Sunlight (AM1.5G) offers 44.9 mA/cm² above the band gap of 1.07 eV, of which a film 500 nm thick on a mirror, with no reflection at its front, absorbs 8.9 by direct transitions. With only the radiative loss of a perfect absorber with that gap, a film's efficiency would be 6.0%. With so indirect a gap a real film also absorbs with a phonon's help, as silicon does, and could be far more efficient.", "If p, d or f levels of Tl and Te form a band edge, spin–orbit coupling mixes them, which can brighten a weak or forbidden transition, though not one that parity forbids. The 4f electrons of Nd are held in the core, so every transition from or to them is missing, and the real crystal can absorb light below these onsets. r²SCAN+rVV10 misplaces the f levels of La, so the transitions from or to them are unreliable.", "Spin–orbit coupling, which is left out, narrows the least direct gap by an estimated 0.16 eV, and may move the onsets by as much. The absorption at 589 nm could then be much stronger.", "The remaining notes are on the crystal's structure and ground state.", "The ground state's band edges weren't searched for again with spin–orbit coupling, so its gap with that may be too wide."]}, "run_times": {"this_property": ["Our DFT code, HSE06 single point with band energies (12 atoms, 36 k-points, bands at 4 k-points): 2.9 min on 32 vCPUs (Intel Xeon).", "Our DFT code, r²SCAN+rVV10 single point with independent-particle optics (12 atoms, 84 k-points, 180 bands, k·p interpolation between the k-points): 99 s on 16 vCPUs (Intel Xeon).", "Our DFT code, r²SCAN+rVV10 single point with independent-particle optics (12 atoms, 84 k-points, 1 k-point for the optics, 48 empty bands): 39 s on 16 vCPUs (Intel Xeon).", "Together these used 2.2 vCPU-hours."]}}